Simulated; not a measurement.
{"step": "In–H + H in a bond of the channel → bare In + H₂, in a cell of charge −1", "site": "a dangling bond on In, backed by two P and one O", "place": "0.5 Å into the InP from interface 1, the upper cation-terminated (001) face of InP under Al₂O₃", "stack": "Al₂O₃ on In-terminated InP(001)", "series": ["H that takes the H off one passivated site (at H114, a dangling bond on In, backed by two P and one O) in a stack of Al₂O₃ on In-terminated InP(001), by that H"], "model": "The clean cell has 262 atoms and is 11.8 × 11.8 Å in the plane. It repeats 19 Å of InP and 13 Å of amorphous Al₂O₃, with no vacuum. The cell is a periodic stack of 19 Å of InP(001), at its own r²SCAN lattice in the plane, and 13 Å of amorphous Al₂O₃, of about 3.2 g/cm³. The channel's two faces have 34 In–O and 2 In–H bonds. The film has just enough oxygen to close every shell. The learned potentials NEP89 and PET-MAD melted the film and cooled it over about 140 ps, with restraints that kept the faces' chosen bonds, the layers and a small dipole, and kept it from crystallising. It was chosen from several such quenches for a clean gap and a weak field in the channel, in r²SCAN, as Al₂O₃ on cation-terminated In₀.₅Ga₀.₅As(001), whose elements were then changed. r²SCAN made and undid 12 defects in it, to let it settle, and relaxed its atoms and its period. A real interface has many local structures, and this is only one model. The disorder of so small a cell leaves a built-in field of about 0.5 V/nm in the film, in HSE06, which shifts its levels with depth.", "method": "Plane-wave PAW DFT in our DFT code, with waves that fade out about a cutoff of 510 eV and end at 561, the one k-point (¼, ¼, ¼) and 0.01 eV of Gaussian smearing. A model of springs sketched routes for this step, with its possible partners and the sides from which they meet. A learned potential followed those, and proposed 2 routes. The meta-GGA r²SCAN took a single point at each one's top, and relaxed the ends of each, with all atoms free in a fixed lattice. It ran a climbing-image nudged elastic band of five inner images on 1 of them. The screened hybrid HSE06 then relaxed that route's ends and band again. The values in the double range-separated hybrid HISS are single points on HSE06's structures. A charge's periodic images are removed by this study's own solution of Komsa and Pasquarello's model for layered dielectrics. A band edge is the bulk's in the same functional, lined up by the potential in its layer. Every functional's start, top and end were solved with a search for lower electronic states. This is one step at one site of one model, and another mechanism can be lower. The energies have no vibrations, tunnelling or temperature.", "known_errors": "Against 10 measured activation energies of H₂'s reaction with dangling bonds and of the H's loss, with zero-point terms, HSE06 was 0.35 eV off on average (16% of their size). That missed our marks, but beat predicting no change between like cases. The others' mean misses were: HISS 0.36 eV (17%), r²SCAN 0.39 eV (18%). At the Si and Ge of a channel, its barriers counted from H₂ in the gas were on average 0.33 eV too low (21%), and its energies to free an H atom 0.48 eV too high (18%). Some of the measured barriers count from H₂ dissolved in the oxide, which could move that first error by 0.1 eV (6%) either way. Those are all in Si, SiGe, SiC or SiO₂, and no other material's, passivant's or step's energy was checked. This stack's HSE06 barrier for electrons from the valence edge of InP into amorphous Al₂O₃, as a mean over its interfaces, is 0.16 eV (4%) over the median of 2 laboratories' measurements, which span 0.6 eV. In 162 cases drawn at random, a wider search from another seed found a top over 0.1 eV lower in r²SCAN for 11, by up to 1.05 eV (65% of its barrier). In 124 cases, VASP's r²SCAN barrier on the same structures differed by 0.01 eV on average (0.9%). A site alone was relaxed once from the clean stack's structure, with no search for lower forms. ", "notes": ["In HSE06 and r²SCAN H264 starts on P96 alone, and not midway in a bond."], "conventions": "The reaction energy is the end's less the start's. Each is this route's own local minimum, with the reactants or the products side by side, and their lowest form can lie well under it. Atoms keep their numbers in the clean stack, but for added ones and the site's own H, which follow those, and z runs across the layers. Each near atom is given in one periodic image, so a bond may cross the cell's edge. An IAO charge is an atom's charge in our DFT code's intrinsic atomic orbitals. This thin cell's gap is wider than the bulk's, so it can hold a carrier on atoms that it would leave in a thick layer.", "bonds_in_HSE06": {"broken": ["In83–In104", "P96–In99", "P96–H264", "In102–H263"], "formed": ["In83–P96", "In99–O137", "H263–H264"]}, "barrier_eV": {"HSE06": 0.95, "HISS": 1.18, "r²SCAN": 0.8}, "reverse_barrier_eV": {"HSE06": 1.36, "HISS": 1.62, "r²SCAN": 1.22}, "reaction_energy_eV": {"HSE06": -0.41, "HISS": -0.43, "r²SCAN": -0.42}, "eV over the neutral dangling bond alone, H₂ in the gas and an electron at the conduction edge of InP": {"start": {"HSE06": 0.56, "HISS": 0.39, "r²SCAN": 0.58}, "top": {"HSE06": 1.51, "HISS": 1.57, "r²SCAN": 1.39}, "end": {"HSE06": 0.15, "HISS": -0.05, "r²SCAN": 0.17}}, "agreement_of_the_functionals": {"spread_of_the_barrier": "0.38 eV, or 40% of HSE06's barrier", "all_give_the_reaction_energy_one_sign": true}, "paths": {"HSE06": {"distance_along_it_angstrom": [0.0, 1.06, 1.99, 3.36, 4.74, 5.86, 6.91], "uncorrected_energy_eV": [0.0, 0.24, 0.98, -0.24, -0.38, -0.4, -0.4], "lengths_angstrom": {"In83–P96": [3.61, 3.29, 2.95, 2.52, 2.53, 2.54, 2.54], "In83–In104": [3.14, 3.35, 3.47, 3.78, 3.79, 3.77, 3.78], "P96–In99": [2.6, 2.93, 3.15, 3.59, 3.62, 3.59, 3.58], "P96–H264": [1.42, 1.43, 1.72, 2.58, 2.95, 3.8, 3.65], "In99–O137": [3.09, 2.48, 2.32, 2.24, 2.23, 2.24, 2.24], "In99–H264": [3.15, 3.3, 3.27, 3.28, 3.7, 4.17, 4.44], "In102–H263": [1.72, 1.73, 1.94, 2.51, 3.1, 3.61, 2.98], "H263–H264": [2.16, 1.88, 1.04, 0.75, 0.75, 0.75, 0.75]}}, "r²SCAN": {"distance_along_it_angstrom": [0.0, 0.82, 1.85, 2.97, 4.11, 5.09, 5.89], "uncorrected_energy_eV": [0.0, 0.13, 0.83, -0.09, -0.33, -0.38, -0.41], "lengths_angstrom": {"In83–P96": [3.61, 3.39, 2.99, 2.53, 2.54, 2.54, 2.55], "In83–In104": [3.13, 3.27, 3.45, 3.74, 3.78, 3.77, 3.76], "P96–In99": [2.6, 2.72, 2.92, 3.38, 3.52, 3.49, 3.48], "P96–H264": [1.42, 1.43, 1.74, 2.51, 2.86, 3.09, 3.65], "In99–O137": [3.07, 2.68, 2.47, 2.3, 2.26, 2.27, 2.27], "In99–H264": [3.16, 3.15, 3.1, 3.21, 3.56, 3.8, 4.47], "In102–H263": [1.73, 1.73, 1.95, 2.38, 2.77, 3.35, 3.16], "H263–H264": [2.16, 1.91, 1.01, 0.76, 0.75, 0.74, 0.75]}}}, "hydrogen's_vibrations_in_r²SCAN": {"moving_atoms_with_all_others_held": ["H263", "H264"], "harmonic_modes_per_cm": {"start": [429, 552, 586, 679, 1777, 2315], "top": [121, 457, 792, 910, 1023, 1221], "end": ["43i", 199, 235, 316, 337, 4346]}, "note": "The top's unstable mode needs atoms that are held here, so it isn't among these, and the top's zero-point term keeps a mode too many.", "zero_point_energy_to_add_eV": {"barrier": {"H": -0.112, "D": -0.08}, "reverse_barrier": {"H": -0.056, "D": -0.04}, "reaction_energy": {"H": -0.056, "D": -0.04}}}, "rates": {"about": "Estimates as (kT/h) exp(−barrier/kT), with any zero-point term above, and with no entropy or tunnelling. They are for atoms that already lie as at that end, so the supply of a reactant isn't in them. A barrier under 0.15 eV has none, nor has a path with no top between its ends, or an end that is held or that lies over a dip. The isotope ratio is from the harmonic partition functions of the modes above. An error of 0.1 eV is a factor of 18 at 125 °C, and of 6 at 400 °C.", "forward at 125 °C": {"log10_per_second": {"HSE06": 2.3, "HISS": -0.6, "r²SCAN": 4.2}, "spread_in_decades": 4.8, "rate_over_that_with_D_for_every_moving_H": 2.3}, "forward at 400 °C": {"log10_per_second": {"HSE06": 6.9, "HISS": 5.2, "r²SCAN": 8.0}, "spread_in_decades": 2.8, "rate_over_that_with_D_for_every_moving_H": 1.5}, "reverse at 125 °C": {"log10_per_second": {"HSE06": -3.6, "HISS": -6.9, "r²SCAN": -1.8}, "spread_in_decades": 5.1, "rate_over_that_with_D_for_every_moving_H": 2.8}, "reverse at 400 °C": {"log10_per_second": {"HSE06": 3.4, "HISS": 1.4, "r²SCAN": 4.4}, "spread_in_decades": 3.0, "rate_over_that_with_D_for_every_moving_H": 1.9}}, "electrons_in_HSE06": {"gap of InP, eV": 1.32, "start": {"iao_charges": {"H263": -0.15, "H264": 0.01, "In102": 0.56, "P96": -0.17, "In99": 0.94}}, "top": {"iao_charges": {"H263": -0.07, "H264": -0.03, "In102": 0.48, "P96": -0.23, "In99": 1.03}, "localised orbitals over the valence edge of InP": [{"eV": 1.37, "spin": "both", "filling": 1.0, "largest_shares": {"In83": 0.17, "In102": 0.12, "P80": 0.07, "H264": 0.07}}]}, "end": {"iao_charges": {"H263": 0.02, "H264": 0.0, "In102": 0.28, "P96": -0.35, "In99": 1.06}, "localised orbitals over the valence edge of InP": [{"eV": 1.05, "spin": "both", "filling": 1.0, "largest_shares": {"In102": 0.35, "P94": 0.12, "P93": 0.11}}]}}, "ends_in_HSE06": {"start": [{"atom": "H263", "bonds_angstrom": {"In102": 1.724}}, {"atom": "H264", "bonds_angstrom": {"P96": 1.42}}, {"atom": "In102", "bonds_angstrom": {"H263": 1.724, "O108": 2.144, "P94": 2.548, "P93": 2.62}, "bond_angles_degrees": [102.7, 105.9, 107.1, 109.3, 114.9, 117.2]}, {"atom": "P96", "bonds_angstrom": {"H264": 1.42, "In104": 2.577, "In99": 2.598, "In88": 2.608}, "bond_angles_degrees": [94.9, 97.4, 98.9, 112.3, 124.6, 125.9]}, {"atom": "In99", "bonds_angstrom": {"O105": 2.061, "O111": 2.124, "P89": 2.571, "P96": 2.598}, "bond_angles_degrees": [97.2, 99.8, 106.2, 106.7, 117.6, 127.6]}], "end": [{"atom": "H263", "bonds_angstrom": {"H264": 0.747}}, {"atom": "H264", "bonds_angstrom": {"H263": 0.747}}, {"atom": "In102", "bonds_angstrom": {"O108": 2.376, "P94": 2.77, "P93": 2.871}, "bond_angles_degrees": [90.9, 92.6, 108.1]}, {"atom": "P96", "bonds_angstrom": {"In104": 2.477, "In83": 2.536, "In88": 2.558}, "bond_angles_degrees": [95.9, 97.7, 103.2]}, {"atom": "In99", "bonds_angstrom": {"O105": 2.021, "O111": 2.085, "O137": 2.242, "P89": 2.483}, "bond_angles_degrees": [83.5, 86.7, 107.3, 107.8, 116.4, 136.1]}]}, "near_atoms_in_HSE06_angstrom": {"start": {"H264": [-0.55, 0.09, 0.16], "H263": [-0.29, -1.83, 1.11], "P96": [0.21, 0.95, -0.67], "In102": [-1.02, -2.81, -0.11], "In88": [-0.84, 0.22, -2.95], "P93": [-2.49, -1.22, -1.58], "In99": [2.59, 0.32, 0.18], "O111": [2.74, -1.12, 1.72], "In104": [-0.74, 3.34, -0.74], "O106": [-2.51, 2.43, 0.26], "O184": [2.03, 1.27, 2.5], "In103": [-3.49, 0.75, -0.3], "Al202": [2.48, -0.21, 3.2], "O105": [3.48, 2.18, 0.1], "O115": [-3.72, 0.11, 1.72], "P94": [0.61, -4.06, -1.6], "P89": [3.69, -1.07, -1.68], "O155": [1.13, -0.83, 4.18], "Al207": [1.2, 2.63, 3.31], "O182": [-1.25, -2.68, 3.49], "O231": [1.64, -3.26, 2.8], "In83": [1.59, 3.47, -2.85], "Al147": [0.47, -2.47, 3.92], "O136": [0.07, 1.68, 4.42], "Al177": [-2.61, 3.55, 1.61], "O173": [-2.6, 2.5, 3.11], "Al143": [3.34, 3.18, 1.53], "O108": [-2.03, -4.39, 0.93], "Al241": [-1.82, -4.32, 2.73], "O137": [5.4, 0.24, 1.46]}, "top, those over 0.1 Å from the start": {"H264": [0.0, 0.0, 0.0], "H263": [-0.21, -0.9, 0.46], "P96": [0.57, 1.26, -1.03], "In102": [-0.96, -2.64, 0.06], "In88": [-0.83, 0.35, -3.0], "In99": [3.25, 0.22, 0.26], "In104": [-0.89, 3.26, -0.65], "O106": [-2.56, 2.39, 0.36], "O184": [2.1, 1.31, 2.57], "O115": [-3.86, 0.17, 1.7], "P89": [3.8, -1.15, -1.75], "In83": [1.71, 3.19, -2.94], "O137": [5.22, 0.23, 1.49]}, "end, those over 0.1 Å from the start": {"H264": [-0.83, 0.89, 1.61], "H263": [-0.59, 0.19, 1.62], "P96": [0.75, 1.8, -1.56], "In102": [-0.78, -2.52, 0.36], "In88": [-0.83, 0.49, -3.08], "P93": [-2.27, -1.06, -1.61], "In99": [3.35, 0.19, 0.3], "In104": [-0.97, 3.39, -0.74], "O184": [2.13, 1.31, 2.59], "O115": [-3.85, 0.18, 1.69], "P89": [3.78, -1.13, -1.76], "In83": [1.93, 3.37, -3.16], "O137": [5.24, 0.22, 1.5]}}, "run_times": ["r²SCAN relaxation in our DFT code (262 atoms): 101 s on 16 vCPUs (AMD EPYC).", "r²SCAN single point with a search for lower states in our DFT code, 5 runs (261 to 263 atoms): 168 to 497 s each on 16 vCPUs (AMD EPYC).", "sketches of the reaction's routes from a model of springs: 5 s on 2 vCPUs (AMD EPYC).", "searches for saddles and their ends with a learned potential, and not DFT (263 atoms): 142 s on one shared H100.", "r²SCAN single point in our DFT code, 2 runs (263 atoms): 153 to 158 s each on 16 vCPUs (Intel Xeon).", "r²SCAN relaxation of a reaction's end in our DFT code, 5 runs (261 to 263 atoms): 179 to 581 s each on 16 vCPUs (AMD EPYC, Intel Xeon).", "r²SCAN elastic band in our DFT code (263 atoms): 1,090 s on 32 vCPUs (Intel Xeon).", "HSE06 relaxation in our DFT code (262 atoms): 233 s on 32 vCPUs (AMD EPYC).", "HSE06 single point with a search for lower states in our DFT code (262 atoms): 54 s on one H200.", "HSE06 relaxation of a reaction's end in our DFT code, 2 runs (263 atoms): 378 to 521 s each on 32 vCPUs (AMD EPYC, AMD EPYC 9755).", "HSE06 elastic band in our DFT code (263 atoms): 11,143 s on 32 vCPUs (Intel Xeon).", "HSE06 single point with a search for lower states in our DFT code, 4 runs (261 to 263 atoms): 44 to 84 s each on one H100.", "HSE06 relaxation of a reaction's end in our DFT code (261 atoms): 27 s on one H100.", "HISS single point with a search for lower states in our DFT code, 4 runs (261 to 263 atoms): 62 to 115 s each on one H100.", "HISS single point with a search for lower states in our DFT code (262 atoms): 61 s on one H200.", "r²SCAN displacements of hydrogen in our DFT code, 3 runs (263 atoms): 432 to 1,591 s each on 16 vCPUs (AMD EPYC, Intel Xeon)."]}